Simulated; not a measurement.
{"material": "amorphous SiO₂/largely crystalline HfO₂ with an oxide layer of 50% Be and 50% V, at 10.9×10¹⁴ cations/cm²", "family": "thinner and thicker dipole layers between amorphous silica and largely crystalline hafnia", "design": {"dopant": "V", "codopant": "Be", "share": 50, "cations": 12}, "added_cations_1e14_per_cm2": {"Be": 5.44, "V": 5.44}, "method": "Learned potentials made this structure. NEP89 quenched the two films, and PET-MAD relaxed them, and then, with every mass set to 25 u, melted the middle of the stack at 5000 K, held it at 3200 K for 4.5 ps, cooled it to 1400 K in 9 ps and then to 100 K, and relaxed it. r²SCAN at 500 eV (PAW, Γ point, dipole correction) then relaxed it for up to 12 steps, towards 0.12 eV/Å. Atoms tagged 0 stayed where the potentials put them, and those tagged 2 moved as one body. The undoped stacks' and crystalline oxides' values were calculated beforehand in the DFT code, with the same PAW files. A threshold shift is the vacuum step of a blank, which is the same stack with a layer of HfO₂, less this stack's. The blank's layer has as many cations as this one. What HSE06 adds to the blank is taken from a blank with eight. No cell was tested for whether bonds still join the silica to the hafnia.", "check_against_measurements": "At this dose the method failed its check. With La, Al and Y, mean shifts from the blank were 0.37 V off, where predicting no shift gives 0.29, though the three came out in the measured order. From the stack with no layer, which wasn't the check's zero, they were 0.20 V off. The measured values were interpolated or scaled from other doses, and the other elements and quantities are unchecked at this one. No measured shift was compared for Be. No measured shift was compared for V.", "limits": "There is no silicon channel, gate metal or fixed charge, and the layer was put at the interface by hand. The potentials have no explicit long-range electrostatics. PET-MAD's energies favour large dipoles more than r²SCAN's do, so it probably exaggerates differences between layers. The slab's free faces can set its gap. The melt's height is fixed by an assumed volume for each oxide, which the added thickness mostly repeats.", "note": "This is one small glass. Its step scatters from glass to glass by 0.6 to 1.2 V, depending on the layer, so only the mean of many is a prediction. A state's shares are as the DFT code divides it among the atoms, and another division would give other shares.", "zero_of_the_shifts": "The blank only adds HfO₂ to HfO₂, which should shift nothing, yet its vacuum step lies 0.41 ± 0.05 V from that of the stack with no layer, for an unknown cause. So the zero of these shifts is unsure by about that much, and those from the blank were mostly more negative than the measured ones. This layer's mean shift is negative from the blank and positive from the stack with no layer, so the calculation doesn't show which way it moves a threshold.", "threshold_shift_of_all_cells_V": {"mean": -0.042, "standard_error": 0.078, "cells": 124, "mean_from_the_stack_with_no_layer": 0.357}, "r2SCAN": {"vacuum_step_hafnia_less_silica_eV": 0.169, "slab_gap_eV": 1.659, "highest_filled_state_shares": {"O": 0.93, "Si": 0.0, "Hf": 0.04, "V": 0.0, "Be": 0.02}, "lowest_empty_state_shares": {"O": 0.26, "Si": 0.0, "Hf": 0.02, "V": 0.71, "Be": 0.0}, "threshold_shift_V": -1.18, "largest_force_left_eV_per_angstrom": 0.118, "dopants": {"Be": {"effective_coordination_number": 3.39, "oxygen_bond_angstrom": 1.589, "share_of_its_oxygens_on_Si": 0.31, "share_of_its_oxygens_on_Hf": 0.5}, "V": {"effective_coordination_number": 3.98, "oxygen_bond_angstrom": 1.732, "share_of_its_oxygens_on_Si": 0.17, "share_of_its_oxygens_on_Hf": 0.43}}, "Si_O_Si_bridges": 43, "oxygens_on_one_Si": 9, "O_O_bonds": 0}, "structure_from_the_learned_potentials": {"cell_angstrom": [10.5, 10.5, 30.0], "elements": "O O Si O O O O O O Si Si O Si Si Si O O O Si O O O Si O O O Si Si O O Si O O O Si O Si O O Si O O O O O Si O Si O Si Si O O Si Si Si O O O O O Si O O O O Si Si O O O O Hf O O Hf Hf O O Hf O O O Hf O O O O O O O O O Hf O O O Hf Hf O O Hf O Hf O O Hf O Hf O Hf O O O Hf O Hf Hf O O O O O Hf Hf O Hf Hf Hf Hf O O O O O O Hf O O O O Hf O O O O V Be O Be Be O O O V O V O V O O O O O O O O O O Be V V Be O O O Be", "tags": "011110111000001011111011111000010110111000100010011000110110111011010101211221211111222112112222112221111222212121111222221121121111112211222222111111111111111111111111111111111", "positions_angstrom": [[4.499, 5.243, 8.099], [1.862, 2.775, 9.918], [6.669, 4.64, 11.519], [6.114, 8.518, 12.388], [6.934, 7.222, 16.092], [5.368, 9.921, 7.929], [6.576, 5.838, 12.594], [9.455, 1.615, 14.522], [10.113, 6.601, 10.464], [0.792, 3.009, 8.75], [7.914, 2.068, 6.475], [8.447, 5.785, 8.608], [2.76, 0.124, 5.735], [0.438, 2.083, 5.965], [8.652, 6.133, 10.121], [2.792, 8.955, 5.321], [1.365, 5.048, 11.464], [1.407, 1.027, 13.91], [0.895, 6.588, 11.448], [7.59, 7.2, 10.659], [0.289, 0.196, 16.248], [0.823, 3.657, 5.58], [3.391, 8.222, 10.741], [5.904, 1.096, 9.967], [10.243, 9.465, 14.002], [8.339, 4.662, 11.04], [2.003, 2.561, 13.87], [3.788, 9.513, 8.122], [1.086, 4.467, 8.031], [6.609, 2.054, 5.47], [2.963, 7.455, 6.152], [4.394, 7.031, 10.223], [4.731, 3.863, 5.845], [6.24, 3.139, 11.889], [4.581, 5.511, 9.684], [4.02, 1.155, 5.316], [2.338, 3.803, 11.098], [3.623, 8.767, 12.256], [2.587, 2.92, 12.398], [8.201, 5.135, 7.152], [9.337, 1.757, 5.722], [6.716, 5.608, 6.582], [7.053, 0.742, 12.456], [8.079, 3.522, 7.179], [2.84, 0.066, 7.354], [6.01, 0.874, 8.345], [6.078, 5.038, 10.086], [5.057, 2.26, 6.003], [9.622, 5.495, 6.381], [9.241, 3.146, 10.904], [6.746, 1.706, 11.215], [3.342, 8.028, 7.629], [1.396, 0.926, 5.275], [5.08, 5.308, 6.57], [9.896, 7.89, 13.816], [7.178, 7.353, 12.234], [7.493, 1.018, 7.666], [6.603, 4.448, 16.312], [3.669, 4.499, 10.524], [1.676, 6.366, 6.169], [1.92, 7.578, 10.719], [4.842, 8.947, 13.305], [9.907, 3.329, 9.476], [4.261, 6.503, 5.772], [3.5, 9.474, 9.722], [8.509, 7.731, 13.003], [0.707, 5.04, 6.518], [0.072, 0.438, 14.625], [0.707, 1.94, 7.547], [8.152, 2.04, 10.541], [5.08, 1.998, 7.616], [5.018, 10.469, 13.904], [9.01, 4.593, 23.186], [5.534, 10.134, 21.132], [3.735, 7.785, 19.178], [3.758, 2.006, 24.292], [7.258, 2.007, 24.294], [4.148, 2.9, 19.359], [5.507, 5.955, 24.667], [2.15, 8.935, 19.501], [2.005, 10.146, 21.088], [3.074, 5.328, 18.726], [8.86, 4.823, 20.95], [8.807, 8.82, 19.229], [0.254, 8.73, 22.91], [9.011, 3.151, 24.716], [3.758, 8.729, 22.907], [8.989, 8.809, 17.162], [7.09, 10.088, 19.16], [3.762, 6.007, 22.708], [7.079, 4.897, 18.961], [2.348, 2.987, 17.395], [7.252, 8.728, 22.909], [9.002, 9.842, 23.194], [7.256, 6.009, 22.708], [9.003, 0.707, 24.666], [10.068, 2.944, 12.191], [0.214, 6.403, 20.6], [5.506, 9.845, 23.196], [7.262, 3.479, 22.9], [2.007, 3.148, 24.71], [0.216, 0.943, 20.253], [5.668, 2.166, 21.103], [9.95, 4.949, 15.935], [9.043, 2.156, 20.674], [0.258, 6.01, 22.707], [5.51, 4.595, 23.185], [5.507, 0.71, 24.673], [0.255, 7.252, 24.296], [5.482, 7.315, 20.886], [3.756, 7.253, 24.296], [3.28, 7.495, 16.58], [9.002, 8.397, 24.721], [5.461, 4.771, 20.926], [9.041, 3.599, 19.168], [0.184, 4.992, 19.149], [7.241, 6.249, 20.58], [0.256, 2.006, 24.29], [2.006, 5.953, 24.663], [3.76, 3.477, 22.898], [2.006, 0.706, 24.663], [0.254, 0.758, 22.707], [1.27, 5.554, 16.56], [7.414, 0.905, 20.602], [7.253, 7.253, 24.298], [2.078, 4.833, 21.046], [1.856, 3.693, 19.304], [2.006, 9.84, 23.191], [5.477, 8.878, 19.472], [3.654, 6.277, 20.559], [2.014, 7.38, 20.963], [7.082, 2.471, 19.123], [2.018, 2.12, 20.614], [0.227, 2.527, 18.946], [3.764, 0.758, 22.709], [2.006, 8.396, 24.719], [3.758, 1.084, 20.664], [7.15, 7.567, 18.977], [7.254, 0.759, 22.71], [0.258, 3.478, 22.896], [5.503, 8.4, 24.725], [2.01, 4.592, 23.185], [9.006, 5.955, 24.665], [5.509, 3.153, 24.711], [0.537, 7.136, 12.922], [0.305, 8.046, 19.248], [2.924, 5.803, 16.928], [9.681, 10.169, 17.244], [8.907, 4.029, 14.488], [8.576, 2.717, 15.417], [6.142, 2.991, 16.102], [9.12, 3.383, 16.942], [9.03, 10.081, 21.037], [7.002, 2.121, 15.164], [6.881, 5.78, 17.263], [5.341, 9.111, 17.18], [3.457, 2.141, 16.447], [8.723, 6.053, 17.192], [6.656, 0.633, 14.187], [9.5, 0.206, 18.675], [3.92, 10.285, 19.224], [3.768, 4.914, 15.911], [3.361, 2.557, 14.757], [8.925, 7.372, 20.79], [5.076, 2.309, 16.92], [4.798, 7.957, 14.559], [5.248, 6.362, 17.554], [9.676, 7.058, 15.182], [2.942, 0.545, 16.526], [9.957, 3.113, 13.736], [5.091, 7.769, 16.318], [5.702, 3.338, 19.841], [8.633, 7.523, 16.377], [1.411, 0.083, 18.629], [0.86, 3.56, 14.424], [7.484, 9.948, 14.799], [1.55, 0.376, 17.162]]}, "structure_after_r2SCAN": {"cell_angstrom": [10.5, 10.5, 30.0], "elements": "O O Si O O O O O O Si Si O Si Si Si O O O Si O O O Si O O O Si Si O O Si O O O Si O Si O O Si O O O O O Si O Si O Si Si O O Si Si Si O O O O O Si O O O O Si Si O O O O Hf O O Hf Hf O O Hf O O O Hf O O O O O O O O O Hf O O O Hf Hf O O Hf O Hf O O Hf O Hf O Hf O O O Hf O Hf Hf O O O O O Hf Hf O Hf Hf Hf Hf O O O O O O Hf O O O O Hf O O O O V Be O Be Be O O O V O V O V O O O O O O O O O O Be V V Be O O O Be", "tags": "011110111000001011111011111000010110111000100010011000110110111011010101211221211111222112112222112221111222212121111222221121121111112211222222111111111111111111111111111111111", "positions_angstrom": [[4.499, 5.243, 8.099], [1.887, 2.685, 9.867], [6.667, 4.485, 11.496], [6.177, 8.34, 12.406], [6.949, 6.658, 16.048], [5.368, 9.921, 7.929], [6.523, 5.656, 12.58], [9.471, 1.246, 14.48], [10.182, 6.367, 10.455], [0.792, 3.009, 8.75], [7.914, 2.068, 6.475], [8.447, 5.785, 8.608], [2.76, 0.124, 5.735], [0.438, 2.083, 5.965], [8.69, 5.994, 10.144], [2.792, 8.955, 5.321], [1.461, 4.858, 11.482], [1.368, 0.637, 13.83], [0.958, 6.383, 11.448], [7.661, 7.064, 10.723], [0.237, -0.205, 16.257], [0.823, 3.657, 5.58], [3.408, 8.104, 10.735], [5.896, 1.041, 9.957], [10.247, 9.077, 14.04], [8.339, 4.519, 11.039], [2.021, 2.154, 13.826], [3.788, 9.513, 8.122], [1.086, 4.467, 8.031], [6.609, 2.054, 5.47], [2.963, 7.455, 6.152], [4.415, 6.908, 10.237], [4.731, 3.863, 5.845], [6.275, 2.985, 11.882], [4.605, 5.393, 9.697], [4.02, 1.155, 5.316], [2.409, 3.606, 11.113], [3.673, 8.616, 12.25], [2.604, 2.637, 12.368], [8.201, 5.135, 7.152], [9.337, 1.757, 5.722], [6.716, 5.608, 6.582], [7.052, 0.541, 12.409], [8.079, 3.522, 7.179], [2.84, 0.066, 7.354], [6.01, 0.874, 8.345], [6.109, 4.901, 10.051], [5.057, 2.26, 6.003], [9.622, 5.495, 6.381], [9.247, 3.01, 10.914], [6.78, 1.56, 11.216], [3.342, 8.028, 7.629], [1.396, 0.926, 5.275], [5.08, 5.308, 6.57], [9.94, 7.498, 13.887], [7.205, 7.141, 12.289], [7.493, 1.018, 7.666], [6.604, 3.869, 16.462], [3.742, 4.323, 10.535], [1.676, 6.366, 6.169], [1.947, 7.426, 10.73], [4.882, 8.697, 13.322], [9.919, 3.299, 9.501], [4.261, 6.503, 5.772], [3.503, 9.378, 9.725], [8.522, 7.352, 13.124], [0.707, 5.04, 6.518], [0.066, 0.058, 14.631], [0.707, 1.94, 7.547], [8.18, 1.895, 10.516], [5.08, 1.998, 7.616], [5.077, 10.2, 13.961], [9.002, 3.839, 23.174], [5.497, 9.377, 21.111], [3.691, 7.049, 19.131], [3.75, 1.252, 24.279], [7.25, 1.253, 24.281], [4.178, 2.116, 19.324], [5.499, 5.201, 24.654], [2.111, 8.212, 19.459], [1.986, 9.416, 21.058], [3.185, 4.561, 18.737], [8.892, 4.122, 20.945], [8.812, 8.13, 19.187], [0.246, 7.975, 22.898], [9.003, 2.397, 24.703], [3.75, 7.974, 22.895], [8.986, 8.272, 17.121], [7.071, 9.354, 19.172], [3.754, 5.253, 22.696], [7.145, 4.245, 18.963], [2.362, 2.215, 17.373], [7.244, 7.973, 22.896], [8.994, 9.087, 23.181], [7.248, 5.255, 22.696], [8.995, -0.047, 24.654], [10.068, 2.766, 12.194], [0.192, 5.685, 20.594], [5.498, 9.091, 23.184], [7.254, 2.724, 22.888], [1.999, 2.394, 24.697], [0.222, 0.241, 20.26], [5.66, 1.402, 21.126], [10.049, 4.475, 16.023], [9.041, 1.448, 20.688], [0.25, 5.255, 22.694], [5.502, 3.841, 23.172], [5.499, -0.044, 24.66], [0.247, 6.498, 24.284], [5.468, 6.581, 20.84], [3.748, 6.499, 24.284], [3.386, 6.826, 16.43], [8.994, 7.643, 24.708], [5.474, 4.022, 20.915], [9.058, 2.9, 19.184], [0.201, 4.298, 19.118], [7.251, 5.552, 20.591], [0.248, 1.251, 24.278], [1.998, 5.199, 24.65], [3.752, 2.723, 22.886], [1.998, -0.048, 24.651], [0.246, 0.004, 22.694], [1.422, 4.94, 16.644], [7.434, 0.178, 20.594], [7.245, 6.498, 24.285], [2.076, 4.102, 21.025], [1.874, 2.979, 19.284], [1.998, 9.086, 23.179], [5.445, 8.156, 19.44], [3.631, 5.565, 20.555], [1.991, 6.66, 20.935], [7.082, 1.776, 19.12], [2.034, 1.396, 20.58], [0.235, 1.829, 18.95], [3.756, 0.004, 22.697], [1.998, 7.642, 24.707], [3.752, 0.33, 20.654], [7.155, 6.847, 18.931], [7.246, 0.004, 22.697], [0.25, 2.724, 22.884], [5.495, 7.646, 24.713], [2.002, 3.838, 23.172], [8.998, 5.201, 24.652], [5.501, 2.399, 24.699], [0.58, 6.849, 12.929], [0.276, 7.312, 19.209], [3.105, 5.164, 16.967], [9.681, 9.631, 17.26], [8.954, 3.652, 14.558], [8.628, 2.325, 15.458], [6.13, 2.441, 16.18], [9.189, 2.857, 16.954], [9.036, 9.353, 21.023], [7.066, 1.725, 15.186], [6.912, 5.226, 17.364], [5.36, 8.518, 17.174], [3.464, 1.43, 16.37], [8.752, 5.555, 17.192], [6.734, 0.309, 14.158], [9.444, -0.418, 18.712], [3.888, 9.555, 19.196], [3.903, 4.198, 15.977], [3.363, 1.993, 14.715], [8.911, 6.677, 20.773], [5.088, 1.573, 16.837], [4.851, 7.628, 14.504], [5.269, 5.809, 17.521], [9.785, 6.59, 15.209], [2.908, -0.16, 16.395], [9.98, 2.765, 13.756], [5.175, 7.227, 16.231], [5.697, 2.579, 19.874], [8.655, 6.974, 16.35], [1.372, -0.648, 18.569], [0.91, 3.154, 14.426], [7.562, 9.59, 14.703], [1.543, -0.217, 17.137]]}, "run_times": ["melt and quench of 2 cells with the learned potential PET-MAD, 64 runs (177 atoms): 2,160 to 5,797 s each on 4 vCPUs (AMD EPYC, Intel Xeon).", "r²SCAN relaxation, 128 runs (177 atoms): 133 to 955 s each on 16 vCPUs (AMD EPYC, Intel Xeon).", "HSE06 single point, 4 runs (177 atoms): 702 to 1,275 s each on 16 vCPUs (AMD EPYC, Intel Xeon)."]}